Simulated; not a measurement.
{"formula": "Ra3Si2B6O16", "space_group": "P-1", "property": "electric field gradients and quadrupole couplings", "method": {"name": "r²SCAN", "program": "dft", "known_error": "In our tests on 74 crystals, 83 quadrupole couplings of various elements lay typically 10% from the measured ones, and within 25% four times in five, though small ones can be far off."}, "notes": ["The gradients are for atoms at rest. Vzz is the tensor's principal value of largest size. A coupling is the size of eQVzz/h, for the isotope's tabulated quadrupole moment Q (Stone, IAEA, INDC(NDS)-0833, 2021). A site's number counts its element's sites in the structure's order.", "We haven't compared a gradient at Ra1 and Ra2 with measurement, so the known error doesn't cover it.", "The values leave out spin–orbit coupling.", "The remaining notes are on the crystal's structure and ground state.", "Nearly all the compounds of Ra from which the hull is built are copies of like elements' compounds, so a missing competing phase is likelier than usual.", "The gap in r²SCAN is typically 20 to 30% too narrow, by our tests."], "caution": "Some of these results are doubtful; see the notes after them.", "structure": {"cell": {"a": 5.068, "b": 7.75, "c": 8.674, "alpha": 77.15, "beta": 77.71, "gamma": 87.37}, "sites": [["Ra", "1a", 0, 0, 0], ["Ra", "2i", 0.1219, 0.5766, 0.7308], ["Si", "2i", 0.2567, 0.1695, 0.5626], ["B", "2i", 0.3196, 0.7712, 0.2924], ["B", "2i", 0.4749, 0.2998, 0.9797], ["B", "2i", 0.4815, 0.0949, 0.2572], ["O", "2i", 0.0347, 0.7382, 0.3887], ["O", "2i", 0.2103, 0.3266, 0.9961], ["O", "2i", 0.2784, 0.9703, 0.6693], ["O", "2i", 0.2929, 0.1808, 0.3703], ["O", "2i", 0.3452, 0.6594, 0.1719], ["O", "2i", 0.367, 0.9538, 0.2085], ["O", "2i", 0.4036, 0.7707, 0.8896], ["O", "2i", 0.4904, 0.2881, 0.596]], "relaxed_in": "r²SCAN", "starting_structure": "a guess, made by putting other elements into another crystal's structure, with its cell estimated from like compounds, by learned potentials and a fit to DFT's volumes"}, "values": {"sites": {"Ra1": {"Vzz_1e21_V_per_m2": 37.5, "asymmetry": 0.61}, "Ra2": {"Vzz_1e21_V_per_m2": 12.5, "asymmetry": 0.98}, "Si": {"Vzz_1e21_V_per_m2": -1.31, "asymmetry": 0.79}, "B1": {"Vzz_1e21_V_per_m2": -0.41, "asymmetry": 0.69, "Vzz_axis": "at 28° to its shortest bond (to O)", "isotope": "11B", "quadrupole_coupling_size_MHz": 0.401, "highest_NQR_line_MHz": 0.216}, "B2": {"Vzz_1e21_V_per_m2": 2.72, "asymmetry": 0.39, "Vzz_axis": "at 87° to its shortest bond (to O)", "isotope": "11B", "quadrupole_coupling_size_MHz": 2.67, "highest_NQR_line_MHz": 1.37}, "B3": {"Vzz_1e21_V_per_m2": -0.45, "asymmetry": 0.87, "Vzz_axis": "at 17° to its shortest bond (to O)", "isotope": "11B", "quadrupole_coupling_size_MHz": 0.441, "highest_NQR_line_MHz": 0.247}, "O1": {"Vzz_1e21_V_per_m2": 9.52, "asymmetry": 0.32, "isotope": "17O", "quadrupole_coupling_size_MHz": 5.89, "highest_NQR_line_MHz": 1.73}, "O2": {"Vzz_1e21_V_per_m2": -6.61, "asymmetry": 0.16, "isotope": "17O", "quadrupole_coupling_size_MHz": 4.09, "highest_NQR_line_MHz": 1.22}, "O3": {"Vzz_1e21_V_per_m2": 8.2, "asymmetry": 0.38, "isotope": "17O", "quadrupole_coupling_size_MHz": 5.07, "highest_NQR_line_MHz": 1.48}, "O4": {"Vzz_1e21_V_per_m2": 8.82, "asymmetry": 0.33, "isotope": "17O", "quadrupole_coupling_size_MHz": 5.46, "highest_NQR_line_MHz": 1.6}, "O5": {"Vzz_1e21_V_per_m2": 9.62, "asymmetry": 0.83, "isotope": "17O", "quadrupole_coupling_size_MHz": 5.95, "highest_NQR_line_MHz": 1.62}, "O6": {"Vzz_1e21_V_per_m2": 9.97, "asymmetry": 0.44, "isotope": "17O", "quadrupole_coupling_size_MHz": 6.17, "highest_NQR_line_MHz": 1.79}, "O7": {"Vzz_1e21_V_per_m2": 9.3, "asymmetry": 0.54, "isotope": "17O", "quadrupole_coupling_size_MHz": 5.76, "highest_NQR_line_MHz": 1.64}, "O8": {"Vzz_1e21_V_per_m2": 8.78, "asymmetry": 0.28, "isotope": "17O", "quadrupole_coupling_size_MHz": 5.43, "highest_NQR_line_MHz": 1.6}}}, "ground_state": {"method": "r²SCAN", "program": "dft", "energy_above_hull_meV_per_atom": 0, "magnetic_order": "none"}, "notes_on_the_results": {"notes": ["By Löwdin's projections, B1's p orbital along the axis of Vzz holds 0.59 electrons, and the two across it 0.58 each on average; B2's p orbital along the axis of Vzz holds 0.51 electrons, and the two across it 0.64 each on average; B3's p orbital along the axis of Vzz holds 0.61 electrons, and the two across it 0.58 each on average. These counts move charge from anions to cations, so they compare only between sites with like neighbours, and to about 0.03 electron. In our tests an imbalance of under 0.2 electron followed the gradient poorly.", "Where the asymmetry is near 1, Vzz's sign and axis say little."]}, "run_times": {"this_property": ["r²SCAN single point with electric field gradients (27 atoms, 128 k-points): 9 s on 16 vCPUs (AMD EPYC).", "r²SCAN single point (27 atoms, 128 k-points): 27 s on 16 vCPUs (Intel Xeon).", "Together these used 9.6 vCPU-minutes."]}}